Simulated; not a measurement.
{"formula": "Sr2CaS3", "space_group": "P-3m1", "property": "Seebeck coefficient against doping and temperature", "of": {"carriers": "holes"}, "method": {"name": "Boltzmann equation at a constant relaxation time, on r²SCAN's bands with spin–orbit coupling and without rVV10", "program": "The DFT code and BoltzTraP2 26.3.1", "known_error": "In our only tests with gaps over 1 eV in r²SCAN, on three oxides and TiCoSb, whose gaps reach 2.2 eV, it fell short of all 14 measured coefficients, typically by a third. Our checks add no k-points between the lines that a note describes, so a value can occasionally be off by several times what they show, above all where many bands cross near an edge, as in a supercell."}, "notes": ["Each mass is that of one parabolic band with as many holes and the same conductivity or Seebeck coefficient.", "The values without an axis are for grains of all orientations side by side.", "While one sign of carrier conducts, the coefficient depends on how the relaxation time changes with energy, and not on its length. The second set of values has scattering in proportion to the density of states, which in doped crystals missed measurements by more, nearly always falling short, and sometimes had the wrong sign.", "Doping only moves the Fermi level in the static crystal's bands, which is crude at 10²¹ per cm³. Phonon drag and polarons are left out, and whether the crystal can be so doped or so heated isn't calculated.", "The remaining notes are on the crystal's structure and ground state.", "The gap in r²SCAN+rVV10 is typically 20 to 30% too narrow, by our tests."], "caution": "Some of these results are doubtful; see the notes after them.", "values": {"net_doping_per_cm3": [1e+18, 1e+19, 1e+20, 1e+21], "seebeck_coefficient_microvolt_per_K": {"300 K": [534, 339, 166, 63], "600 K": [654, 456, 267, 111], "900 K": [720, 522, 327, 153]}, "seebeck_coefficient_with_scattering_by_density_of_states_microvolt_per_K": {"300 K": [453, 260, 100, 30], "600 K": [567, 370, 186, 56], "900 K": [634, 436, 244, 83]}, "seebeck_coefficient_by_axis_microvolt_per_K": {"a": {"300 K": [536, 341, 167, 64], "600 K": [657, 460, 270, 117], "900 K": [725, 527, 333, 159]}, "c": {"300 K": [530, 335, 165, 60], "600 K": [647, 450, 260, 98], "900 K": [708, 510, 315, 139]}}, "conductivity_over_relaxation_time_1e18_per_ohm_m_s": {"300 K": [0.03, 0.29, 2.8, 24], "600 K": [0.026, 0.26, 2.5, 23], "900 K": [0.023, 0.23, 2.3, 21]}, "conductivity_over_relaxation_time_by_axis_1e18_per_ohm_m_s": {"a": {"300 K": [0.029, 0.29, 2.7, 24], "600 K": [0.026, 0.26, 2.5, 23], "900 K": [0.024, 0.24, 2.3, 22]}, "c": {"300 K": [0.031, 0.3, 2.8, 24], "600 K": [0.026, 0.26, 2.5, 21], "900 K": [0.022, 0.22, 2.2, 19]}}, "fermi_level_below_the_valence_band_top_eV": {"300 K": [-0.09, -0.03, 0.05, 0.2], "600 K": [-0.25, -0.13, 0.0, 0.19], "900 K": [-0.44, -0.26, -0.07, 0.16]}, "conductivity_mass_in_electron_masses": {"300 K": [0.95, 0.96, 1.0, 1.2], "600 K": [1.1, 1.1, 1.1, 1.2], "900 K": [1.2, 1.2, 1.2, 1.4]}, "seebeck_mass_in_electron_masses": {"300 K": [1.4, 1.4, 1.5, 2.1], "600 K": [1.7, 1.7, 1.8, 2.0], "900 K": [1.9, 1.9, 2.0, 2.1]}, "highest_power_factor_over_relaxation_time_1e10_W_per_m_K2_s": {"300 K": 10, "600 K": 29, "900 K": 48}, "doping_at_that_power_factor_per_cm3": {"300 K": 6e+20, "600 K": 7e+20, "900 K": 1e+21}, "seebeck_coefficient_at_that_power_factor_microvolt_per_K": {"300 K": 81, "600 K": 132, "900 K": 153}, "with_a_coefficient_of_at_least_100_microvolt_per_K": {"highest_power_factor_over_relaxation_time_1e10_W_per_m_K2_s": {"300 K": 9.7}, "doping_at_that_power_factor_per_cm3": {"300 K": 4e+20}, "seebeck_coefficient_at_that_power_factor_microvolt_per_K": {"300 K": 100}}, "gap_of_these_bands_eV": 2.8}, "structure": {"cell": {"a": 4.173, "c": 10.232}, "sites": [["Sr", "2d", "1/3", "2/3", 0.3278], ["Ca", "1a", 0, 0, 0], ["S", "1b", 0, 0, 0.5], ["S", "2d", "1/3", "2/3", 0.845]], "relaxed_in": "r²SCAN+rVV10", "starting_structure": "a calculated one from the Open Quantum Materials Database"}, "ground_state": {"method": "r²SCAN+rVV10", "program": "dft", "energy_above_hull_meV_per_atom": 12, "magnetic_order": "none"}, "notes_on_the_results": {"notes": ["The bands have a gap of 2.80 eV, against a gap of 2.83 eV without spin–orbit coupling.", "Within 0.3 eV of their top, the valence bands have maxima at Γ (one valley), at Γ (one valley, 0.01 eV lower) and at Γ (one valley, 0.11 eV lower).", "The sums count the calculated bands' states within 1.2 eV of the band edges, with BoltzTraP2's limit on the Fermi function's argument (fd._FD_XMAX) set to 60. For the second set, our script finds the mean squared velocity at each energy in bins of 0.005 meV, on up to eight randomly shifted k-meshes.", "BoltzTraP2 interpolated the bands from 529 k-points that symmetry leaves distinct, and misses further points near the edges by about 2 meV. The crystal's lattice planes lie up to 10.2 Å apart, so each k-point near a band edge was put on a line of 12 across the zone, at right angles to those planes. As a check, the sums were repeated with lines of half as many, and with a Fourier series that is smoother from one line to the next, each time with other random shifts. That changes the given tables of Seebeck coefficients and conductivities by 4% or less, with a coefficient's size taken as at least 86 μV/K and at most 500.", "The highest power factor is sought among the dopings of 10¹⁷ to 10²¹ per cm³ that give the coefficient the carriers' own sign, and leave the Fermi level within 0.5 eV of the gap. At 900 K it is still rising at one of those limits. At 300 K its coefficient is under 100 μV/K in size, so the carriers' own conduction of heat would leave a poor thermoelectric."]}, "run_times": {"this_property": ["r²SCAN single point, 2 runs (6 atoms): 5 s (72 k-points) and 6 s (243 k-points) on 4 vCPUs (AMD EPYC).", "r²SCAN single point with band energies, 2 runs (6 atoms, 72 k-points): 6 s (bands at 11 k-points) and 8 s (bands at 58 k-points) on 4 vCPUs (AMD EPYC).", "r²SCAN+SOC single point with band energies, 3 runs (6 atoms, 72 k-points): from 6 s (bands at 31 k-points) to 12 s (bands at 118 k-points) on 16 vCPUs (AMD EPYC), summing to 28 s.", "r²SCAN+SOC single point with band energies, 2 runs (6 atoms, 72 k-points, bands at 158 k-points): 84 s to 1.8 min each on 4 vCPUs (Intel Xeon).", "BoltzTraP2, band interpolation and Boltzmann transport, 3 runs (6 atoms, 9 bands): from 14 s (529 irreducible k-points) to 16 s (415 irreducible k-points) on 4 vCPUs (AMD EPYC), summing to 45 s.", "BoltzTraP2, band interpolation and search for valleys (6 atoms, 9 bands, 219 irreducible k-points): 2 s on 4 vCPUs (Intel Xeon).", "Together these used 25 vCPU-minutes."]}}